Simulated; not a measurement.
{"formula": "YbAgMo2O8", "space_group": "I-4", "property": "magnetic ground state among collinear orders", "method": {"name": "r²SCAN", "program": "dft", "known_error": "On compounds of Ce, Yb and the actinides in our tests, it told rightly whether a magnet has a net moment or is an antiferromagnet in 29 of 41, and gave moments to 30 of 43 that have no magnetic order. Its competing phases and elements may have used any of our builds. Put on one zero, their energies agreed within 0.13 meV per atom in nine of ten, but about one magnetic run in fifty ended in another state."}, "notes": ["The moments are spins alone, and a site's is that within a sphere whose radius is about 0.4 of its atom's shortest bond.", "The values with spin–orbit coupling rest on a further run, with no atom moved and the spins started along c. All the others leave it out.", "r²SCAN binds trivalent Yb too weakly, by about 0.6 eV for each Yb atom beyond its usual error, and divalent YbCl₂ by 0.4, in our tests against measurement. It also puts Yb's filled 4f levels too high, which narrows the gap of a compound of divalent Yb or closes it.", "Beside the open 4f shell of trivalent Ce, Eu or Yb, the gap in r²SCAN usually opens at the 4f levels, and was 4 to 8 times too narrow in our tests on five oxides."], "caution": "Some of these results are doubtful; see the notes after them.", "structure": {"cell": {"a": 5.183, "c": 11.241}, "sites": [["Ag", "2a", 0, 0, 0], ["Yb", "2c", 0, 0.5, 0.25], ["Mo", "2b", 0, 0, 0.5], ["Mo", "2d", 0, 0.5, 0.75], ["O", "8g", 0.1452, 0.2431, 0.4099], ["O", "8g", 0.1665, 0.7435, 0.8312]], "relaxed_in": "r²SCAN", "starting_structure": "a calculated one from the Alexandria database"}, "values": {"magnetic_order": "ferromagnetic", "kind_of_order_is_decided_in_this_method": true, "net_moment_μB_per_formula_unit": 1.0, "magnetisation_T": 0.077, "site_moments_μB": {"Ag": 0.05, "Yb": 0.87}, "with_spin_orbit": {"sizes_of_spin_moments_μB": {"Yb": 0.79}, "net_spin_moment_μB_per_formula_unit": 0.89}, "without_it_on_the_same_k_points": {"sizes_of_spin_moments_μB": {"Yb": 0.87}, "net_spin_moment_μB_per_formula_unit": 1.0}, "list_of_orders": [{"order": "parallel spins", "energy_meV_per_magnetic_atom": 0}, {"order": "spins opposed in none of the Yb–Yb pairs at 5.18 Å and all at 6.71 Å", "energy_meV_per_magnetic_atom": 1.1}, {"order": "spins opposed in half of the Yb–Yb pairs at 5.18 Å and half at 6.71 Å", "energy_meV_per_magnetic_atom": 1.5}, {"order": "spins opposed in all of the Yb–Yb pairs at 5.18 Å and half at 6.71 Å", "energy_meV_per_magnetic_atom": 1.9}]}, "ground_state": {"method": "r²SCAN", "program": "dft", "energy_above_hull_meV_per_atom": 0}, "notes_on_the_results": {"notes": ["By their coarse meshes of k-points, the list's energies can be several meV off.", "This is the lowest state found from five collinear starts. The list's distances and energies, per Yb, are from rougher runs with fewer k-points, on the structure relaxed from parallel spins. With the full k-points, and relaxed only where that promised a gain, the best other state lies 1.1 meV per Yb higher. The list leaves out the state without moments, which lies at +566."]}}